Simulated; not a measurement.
{"formula": "Rb2Sc2ZrS6", "space_group": "C2/m", "property": "Bader charges", "method": {"name": "r²SCAN+rVV10, with Bader's analysis of the density", "program": "our DFT code", "known_error": "In our tests on over 100 crystals, our DFT code's and VASP's mean charges of an element differed by 0.01 e in the median, and by about 0.3 e at most, in perchlorates, where our DFT code's match a calculation with all the electrons."}, "notes": ["A Bader charge is not an oxidation state: in a salt it's usually smaller, and in an alloy it also counts how the atoms share the space.", "Our own script averages the atoms' charges, and gives any maximum of the density on a bond between two like atoms of a non-metal or metalloid to those atoms.", "The remaining notes are on the crystal's structure and ground state.", "The gap in r²SCAN+rVV10 is typically 20 to 30% too narrow, by our tests."], "values": {"mean_charges_e": {"Rb": 0.82, "Sc": 1.88, "Zr": 2.23, "S": -1.27}, "mean_basin_volumes_Å3": {"Rb": 27.3, "Sc": 10.1, "Zr": 12.4, "S": 30.9}}, "structure": {"cell": {"a": 6.486, "b": 11.241, "c": 8.054, "beta": 105.72}, "sites": [["Rb", "4g", 0, 0.1673, 0], ["Sc", "4h", 0, 0.3332, 0.5], ["Zr", "2c", 0, 0, 0.5], ["S", "4i", 0.2706, 0, 0.3171], ["S", "8j", 0.2277, 0.1651, 0.6831]], "relaxed_in": "r²SCAN+rVV10", "starting_structure": "a calculated one from the Alexandria database"}, "ground_state": {"method": "r²SCAN+rVV10", "program": "our DFT code", "energy_above_hull_meV_per_atom": 0, "magnetic_order": "none"}, "notes_on_the_results": {"notes": ["The basins leave out 3% of the cell, where the density is under 0.001 electrons per bohr³."]}, "run_times": {"this_property": ["Our DFT code, r²SCAN+rVV10 single point with Bader charges (11 atoms, 180 k-points): 17 s on 16 vCPUs (Intel Xeon)."]}}